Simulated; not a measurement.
{"material": "amorphous Hf₀.₉Ca₀.₁O₁.₉ on Si", "family": "amorphous insulators on silicon, germanium and other cubic channels", "design": {"channel": "Si", "host": "Hf", "guest": "Ca", "share": 0.1, "nitrogen": 0}, "what": "one periodic stack of amorphous Hf₀.₉Ca₀.₁O₁.₉ and Si(001), with two interfaces", "formula": "Ca4Hf35O90Si88", "method": "A stack is periodic, with two abrupt interfaces on Si(001), and has no native oxide, interlayer, hydrogen or fixed charge. The insulator has just enough extra anions to take the electrons of the faces' cut bonds. The insulator was melted and quenched between the faces by the learned potential PET-MAD, with every mass set to 25 u, under restraints that keep the channel whole, its back bonds free of anions, the anions apart and the film unpolarised. Then r²SCAN relaxed it for up to about eight steps at one k-point, with the channel's inner planes held, and lined up the two sides by the potentials at their atoms. The insulator's edges are medians over 6 cells of the glass alone, which PET-MAD quenched and r²SCAN relaxed. They are from PBE0 with 1/ε∞ of exact exchange, in one snapshot of PET-MAD's zero-point and 300 K vibrations. The channel's edges are HSE06's at r²SCAN's lattice, with the valence edge raised as spin–orbit coupling raises r²SCAN's. The code is our DFT code, but for the channel's lattice and spin–orbit shift and the glass's ε∞, which are VASP's.", "check_against_measurements": {"summary": "This method failed its check, against internal photoemission from one group on 12 channels and photoemission from seven groups on silicon. Between channels, a change in the insulator's conduction edge over the channel's valence edge was 0.68 eV off (root mean square), where 0.5 was allowed and predicting no change gives 0.70. A change of insulator was 0.69 eV off for electrons, against 0.64, and 0.87 for holes, against 0.92. Without silica, both were about twice as far off as predicting no change. Against internal photoemission, the conduction edges of insulators other than silica lay 0.5 eV too low on silicon, on average, and 0.5 eV too high on germanium. Barriers for holes were 0.7 eV too high on average, and Al₂O₃'s and HfO₂'s on silicon 0.9 to 2.3 eV too high. Nine of the alloy channels weren't compared, SiGe among them. The channel's gap, which the barrier for electrons subtracts, is unchecked, as are the density, the permittivity and the bonds.", "properties": {}}, "caveats": ["The potential feels no long-range field, and it sets where the ions near the interface end up, and so the interface's dipole. Melting eight pairs again in r²SCAN moved their mean barriers by up to 0.7 eV, and the standard errors leave that out.", "A stack has a gap if r²SCAN gives it over 0.3 eV at its one k-point. The others are averaged in, and the mean is unsound if they are the majority.", "By our own rule, a cell is partly crystallised if its cations' strongest Bragg peak is over half a perfect crystal's. Glassy ones have 0.15 to 0.4 of it, and some lie between.", "The hybrid's gaps of these glasses can miss those of real films by about 2 eV either way. Silica's is 9.9 eV against a measured 8.9 (Afanas'ev and Stesmans, 2000)."], "against_photoemission": "This very pair wasn't compared. In the check's HfO₂ on Si, the insulator's conduction edge over the channel's valence edge is 0.65 eV below the median of 3 series of measurements (whose values span 0.1 eV), and the barrier for holes is 1.12 eV above the median of 6 series of measurements (whose values span 0.6 eV). In the check's Hf₀.₉Si₀.₁O₂ on Si, the insulator's conduction edge over the channel's valence edge is 0.25 eV below one group's measured value, and the barrier for holes is 0.63 eV above one group's measured value. This design may miss by another amount.", "this_stack": {"electron_barrier_ev": 1.984, "hole_barrier_ev": 3.135, "r2scan_gap_at_one_k_point_ev": 1.197}, "mean_of_all_stacks": {"electron_barrier_ev": 1.616, "hole_barrier_ev": 3.502, "percent_with_a_gap": 100.0}, "partly_crystallised": false, "strongest_bragg_peak_of_the_cations": 0.202, "mean_atom_of_the_channel_faces": {"bonds_to_insulator_anions": 2.0, "bonds_to_insulator_cations": 0.0, "bonds_along_the_face": 0.0, "share_with_under_four_bonds": 0.0}, "largest_force_left_ev_angstrom": 0.078, "quench_ps": 13.8, "structure_from_learned_potential": {"lattice_angstrom": [[10.88, 0.0, 0.0], [0.0, 10.88, 0.0], [0.0, 0.0, 30.976]], "sites_fractional": [["Si", 0.0273, 0.019, 0.4373], ["Si", 0.2454, 0.2125, 0.4429], ["Si", 0.9759, 0.4675, 0.4374], ["Si", 0.2653, 0.778, 0.4429], ["Si", 0.4795, 0.9788, 0.437], ["Si", 0.7607, 0.2715, 0.4378], ["Si", 0.5215, 0.5, 0.4408], ["Si", 0.7281, 0.7085, 0.4413], ["Si", 0.1325, 0.3636, 0.4], ["Si", 0.3739, 0.1166, 0.3922], ["Si", 0.1311, 0.877, 0.3932], ["Si", 0.3718, 0.6205, 0.4022], ["Si", 0.6266, 0.3752, 0.3912], ["Si", 0.8753, 0.1251, 0.3977], ["Si", 0.629, 0.8662, 0.3994], ["Si", 0.8742, 0.6162, 0.3941], ["Si", 0.0014, 0.249, 0.3527], ["Si", 0.2494, 0.9983, 0.3483], ["Si", 0.9998, 0.7488, 0.3522], ["Si", 0.2485, 0.4991, 0.3549], ["Si", 0.4989, 0.2477, 0.3507], ["Si", 0.7497, 0.9976, 0.3539], ["Si", 0.4969, 0.7457, 0.3543], ["Si", 0.7498, 0.5, 0.3487], ["Si", 0.125, 0.125, 0.3073], ["Si", 0.375, 0.375, 0.3073], ["Si", 0.125, 0.625, 0.3073], ["Si", 0.375, 0.875, 0.3073], ["Si", 0.625, 0.125, 0.3073], ["Si", 0.875, 0.375, 0.3073], ["Si", 0.625, 0.625, 0.3073], ["Si", 0.875, 0.875, 0.3073], ["Si", 0.0, 0.0, 0.2634], ["Si", 0.25, 0.25, 0.2634], ["Si", 0.0, 0.5, 0.2634], ["Si", 0.25, 0.75, 0.2634], ["Si", 0.5, 0.0, 0.2634], ["Si", 0.75, 0.25, 0.2634], ["Si", 0.5, 0.5, 0.2634], ["Si", 0.75, 0.75, 0.2634], ["Si", 0.125, 0.375, 0.2195], ["Si", 0.375, 0.125, 0.2195], ["Si", 0.125, 0.875, 0.2195], ["Si", 0.375, 0.625, 0.2195], ["Si", 0.625, 0.375, 0.2195], ["Si", 0.875, 0.125, 0.2195], ["Si", 0.625, 0.875, 0.2195], ["Si", 0.875, 0.625, 0.2195], ["Si", 0.0, 0.25, 0.1756], ["Si", 0.25, 0.0, 0.1756], ["Si", 0.0, 0.75, 0.1756], ["Si", 0.25, 0.5, 0.1756], ["Si", 0.5, 0.25, 0.1756], ["Si", 0.75, 0.0, 0.1756], ["Si", 0.5, 0.75, 0.1756], ["Si", 0.75, 0.5, 0.1756], ["Si", 0.125, 0.125, 0.1317], ["Si", 0.375, 0.375, 0.1317], ["Si", 0.125, 0.625, 0.1317], ["Si", 0.375, 0.875, 0.1317], ["Si", 0.625, 0.125, 0.1317], ["Si", 0.875, 0.375, 0.1317], ["Si", 0.625, 0.625, 0.1317], ["Si", 0.875, 0.875, 0.1317], ["Si", 0.0008, 0.0003, 0.0886], ["Si", 0.2533, 0.2489, 0.0852], ["Si", 0.9989, 0.5036, 0.0867], ["Si", 0.2488, 0.7492, 0.0884], ["Si", 0.4977, 0.0038, 0.0868], ["Si", 0.7394, 0.2596, 0.0908], ["Si", 0.5021, 0.4979, 0.0857], ["Si", 0.7531, 0.7468, 0.0863], ["Si", 0.1274, 0.3787, 0.0436], ["Si", 0.3782, 0.1271, 0.0378], ["Si", 0.1276, 0.8765, 0.0444], ["Si", 0.3709, 0.6214, 0.0439], ["Si", 0.6273, 0.374, 0.0394], ["Si", 0.8648, 0.1319, 0.0532], ["Si", 0.6311, 0.8803, 0.0456], ["Si", 0.8755, 0.6252, 0.0387], ["Si", 0.9786, 0.2591, 0.0096], ["Si", 0.2729, 0.9714, 0.9979], ["Si", 0.0219, 0.7405, 0.9976], ["Si", 0.2242, 0.5234, 0.9969], ["Si", 0.5301, 0.2266, 0.9928], ["Si", 0.743, 0.026, 0.004], ["Si", 0.486, 0.7688, 0.0071], ["Si", 0.7821, 0.4681, 0.9947], ["O", 0.3392, 0.1491, 0.8408], ["O", 0.7454, 0.3776, 0.8662], ["Hf", 0.1763, 0.4718, 0.8867], ["O", 0.5521, 0.4287, 0.7107], ["Hf", 0.0781, 0.8669, 0.5254], ["Hf", 0.0094, 0.0087, 0.9408], ["O", 0.3672, 0.6096, 0.7888], ["O", 0.2042, 0.0009, 0.7468], ["O", 0.6947, 0.9902, 0.7316], ["O", 0.0535, 0.0411, 0.6652], ["Hf", 0.0468, 0.1876, 0.704], ["Hf", 0.7396, 0.025, 0.8679], ["O", 0.6717, 0.2853, 0.6443], ["Hf", 0.243, 0.01, 0.8772], ["Hf", 0.0283, 0.4067, 0.7945], ["O", 0.7403, 0.74, 0.7845], ["Hf", 0.5491, 0.9618, 0.7716], ["O", 0.6376, 0.1511, 0.89], ["O", 0.7391, 0.5049, 0.9461], ["Hf", 0.8561, 0.4955, 0.8912], ["O", 0.4223, 0.0382, 0.9065], ["O", 0.0153, 0.5363, 0.4821], ["Hf", 0.5135, 0.244, 0.5066], ["O", 0.8651, 0.2265, 0.7127], ["O", 0.3177, 0.835, 0.8933], ["O", 0.1957, 0.1844, 0.604], ["O", 0.0382, 0.7983, 0.7462], ["O", 0.98, 0.9417, 0.479], ["O", 0.4973, 0.0928, 0.6752], ["Hf", 0.4857, 0.7045, 0.6067], ["Hf", 0.1494, 0.0205, 0.6088], ["O", 0.8368, 0.9729, 0.9687], ["O", 0.2723, 0.1855, 0.7028], ["Hf", 0.9923, 0.1769, 0.8562], ["O", 0.2658, 0.4855, 0.9482], ["O", 0.3589, 0.3279, 0.7632], ["O", 0.5158, 0.8375, 0.5613], ["Ca", 0.5003, 0.6458, 0.7209], ["O", 0.4738, 0.8777, 0.7181], ["O", 0.1983, 0.4262, 0.8214], ["O", 0.0519, 0.3463, 0.6741], ["Hf", 0.2607, 0.1634, 0.779], ["O", 0.066, 0.8147, 0.6412], ["Hf", 0.8956, 0.6089, 0.5214], ["O", 0.4866, 0.2895, 0.947], ["O", 0.6618, 0.2513, 0.7531], ["O", 0.9579, 0.0224, 0.7413], ["O", 0.9187, 0.5361, 0.8221], ["O", 0.1285, 0.6366, 0.9921], ["O", 0.7911, 0.7252, 0.4888], ["O", 0.5937, 0.3031, 0.5643], ["O", 0.5326, 0.7151, 0.9605], ["O", 0.102, 0.257, 0.762], ["O", 0.8255, 0.4833, 0.5583], ["Hf", 0.4555, 0.2664, 0.7096], ["Hf", 0.3354, 0.0002, 0.6999], ["Hf", 0.6986, 0.3808, 0.8051], ["O", 0.4868, 0.6826, 0.8778], ["O", 0.8856, 0.1005, 0.9007], ["O", 0.0336, 0.1541, 0.9793], ["Hf", 0.9824, 0.5238, 0.6798], ["O", 0.2364, 0.9438, 0.5507], ["Ca", 0.4909, 0.514, 0.93], ["O", 0.6647, 0.0573, 0.81], ["O", 0.0213, 0.5623, 0.9131], ["O", 0.9734, 0.7399, 0.5538], ["O", 0.8807, 0.2709, 0.8035], ["O", 0.1231, 0.1398, 0.9004], ["Hf", 0.9682, 0.8729, 0.6898], ["O", 0.5041, 0.8225, 0.8108], ["O", 0.8932, 0.0314, 0.8213], ["Hf", 0.9054, 0.6653, 0.7686], ["O", 0.449, 0.1166, 0.5585], ["O", 0.8877, 0.361, 0.9856], ["O", 0.6773, 0.2272, 0.478], ["O", 0.8151, 0.9121, 0.6591], ["Ca", 0.818, 0.9226, 0.5871], ["O", 0.9979, 0.8007, 0.9495], ["Hf", 0.7309, 0.3647, 0.7032], ["O", 0.8978, 0.6842, 0.7001], ["Hf", 0.3372, 0.7392, 0.8344], ["O", 0.201, 0.9823, 0.9525], ["O", 0.1857, 0.7609, 0.4863], ["O", 0.7871, 0.4759, 0.7516], ["Hf", 0.482, 0.8531, 0.9163], ["O", 0.5335, 0.3095, 0.8279], ["O", 0.6338, 0.1178, 0.9847], ["Hf", 0.4125, 0.9534, 0.5319], ["O", 0.8661, 0.3717, 0.4535], ["O", 0.4972, 0.4173, 0.4831], ["O", 0.3798, 0.6644, 0.6636], ["O", 0.3945, 0.8789, 0.9843], ["O", 0.646, 0.8716, 0.8829], ["O", 0.597, 0.7773, 0.6508], ["Hf", 0.536, 0.183, 0.6135], ["O", 0.368, 0.4124, 0.8775], ["Hf", 0.8068, 0.1158, 0.7652], ["Hf", 0.2223, 0.7169, 0.6367], ["O", 0.3772, 0.8791, 0.4615], ["O", 0.0043, 0.9856, 0.5702], ["O", 0.0322, 0.5226, 0.7443], ["O", 0.5937, 0.5374, 0.815], ["O", 0.8072, 0.6712, 0.8784], ["O", 0.308, 0.7014, 0.5834], ["O", 0.4236, 0.3034, 0.6469], ["O", 0.1256, 0.0923, 0.8208], ["O", 0.3339, 0.2327, 0.484], ["Hf", 0.0575, 0.9285, 0.7928], ["O", 0.1333, 0.1158, 0.4556], ["O", 0.2335, 0.8835, 0.8197], ["O", 0.649, 0.0332, 0.6129], ["O", 0.5786, 0.5552, 0.5967], ["O", 0.0192, 0.3616, 0.8699], ["O", 0.4318, 0.0955, 0.7568], ["Hf", 0.7005, 0.4282, 0.5995], ["O", 0.2853, 0.9181, 0.6454], ["O", 0.8169, 0.47, 0.6544], ["O", 0.1839, 0.6474, 0.8643], ["O", 0.618, 0.6111, 0.4526], ["O", 0.0658, 0.9141, 0.8831], ["O", 0.9747, 0.7761, 0.8211], ["Ca", 0.228, 0.3584, 0.6339], ["Hf", 0.6503, 0.7049, 0.839], ["Hf", 0.3991, 0.4398, 0.8126], ["O", 0.5131, 0.046, 0.4834], ["Hf", 0.4734, 0.2157, 0.8832], ["O", 0.126, 0.561, 0.6433], ["Hf", 0.015, 0.734, 0.8825], ["Hf", 0.635, 0.9439, 0.6697]]}, "structure_after_r2scan": {"lattice_angstrom": [[10.88, 0.0, 0.0], [0.0, 10.88, 0.0], [0.0, 0.0, 30.976]], "sites_fractional": [["Si", 0.0278, 0.0214, 0.4364], ["Si", 0.2456, 0.2144, 0.4414], ["Si", 0.9752, 0.469, 0.4367], ["Si", 0.2641, 0.7817, 0.4422], ["Si", 0.4795, 0.9813, 0.4363], ["Si", 0.7601, 0.2737, 0.4368], ["Si", 0.5205, 0.5025, 0.4395], ["Si", 0.7279, 0.7092, 0.4399], ["Si", 0.1323, 0.3659, 0.3998], ["Si", 0.3745, 0.1183, 0.3915], ["Si", 0.1303, 0.8784, 0.3928], ["Si", 0.3701, 0.6226, 0.4024], ["Si", 0.6255, 0.3766, 0.3907], ["Si", 0.8743, 0.1261, 0.3977], ["Si", 0.6293, 0.8681, 0.3993], ["Si", 0.8747, 0.6177, 0.3936], ["Si", 0.0015, 0.2495, 0.3527], ["Si", 0.2498, 0.9987, 0.3479], ["Si", 0.0002, 0.7494, 0.3517], ["Si", 0.2486, 0.4999, 0.3544], ["Si", 0.4996, 0.2485, 0.3501], ["Si", 0.7501, 0.9985, 0.3535], ["Si", 0.4968, 0.7464, 0.3542], ["Si", 0.7501, 0.5004, 0.3484], ["Si", 0.125, 0.125, 0.3073], ["Si", 0.375, 0.375, 0.3073], ["Si", 0.125, 0.625, 0.3073], ["Si", 0.375, 0.875, 0.3073], ["Si", 0.625, 0.125, 0.3073], ["Si", 0.875, 0.375, 0.3073], ["Si", 0.625, 0.625, 0.3073], ["Si", 0.875, 0.875, 0.3073], ["Si", 0.0, 0.0, 0.2634], ["Si", 0.25, 0.25, 0.2634], ["Si", 0.0, 0.5, 0.2634], ["Si", 0.25, 0.75, 0.2634], ["Si", 0.5, 0.0, 0.2634], ["Si", 0.75, 0.25, 0.2634], ["Si", 0.5, 0.5, 0.2634], ["Si", 0.75, 0.75, 0.2634], ["Si", 0.125, 0.375, 0.2195], ["Si", 0.375, 0.125, 0.2195], ["Si", 0.125, 0.875, 0.2195], ["Si", 0.375, 0.625, 0.2195], ["Si", 0.625, 0.375, 0.2195], ["Si", 0.875, 0.125, 0.2195], ["Si", 0.625, 0.875, 0.2195], ["Si", 0.875, 0.625, 0.2195], ["Si", 0.0, 0.25, 0.1756], ["Si", 0.25, 0.0, 0.1756], ["Si", 0.0, 0.75, 0.1756], ["Si", 0.25, 0.5, 0.1756], ["Si", 0.5, 0.25, 0.1756], ["Si", 0.75, 0.0, 0.1756], ["Si", 0.5, 0.75, 0.1756], ["Si", 0.75, 0.5, 0.1756], ["Si", 0.125, 0.125, 0.1317], ["Si", 0.375, 0.375, 0.1317], ["Si", 0.125, 0.625, 0.1317], ["Si", 0.375, 0.875, 0.1317], ["Si", 0.625, 0.125, 0.1317], ["Si", 0.875, 0.375, 0.1317], ["Si", 0.625, 0.625, 0.1317], ["Si", 0.875, 0.875, 0.1317], ["Si", 0.9998, 0.0016, 0.0887], ["Si", 0.2527, 0.2498, 0.0854], ["Si", 0.9988, 0.5039, 0.0867], ["Si", 0.2474, 0.7502, 0.0886], ["Si", 0.4973, 0.0042, 0.0869], ["Si", 0.7398, 0.259, 0.0909], ["Si", 0.5018, 0.4984, 0.0861], ["Si", 0.7526, 0.7474, 0.0865], ["Si", 0.1268, 0.3792, 0.0434], ["Si", 0.3772, 0.1282, 0.0378], ["Si", 0.1262, 0.8783, 0.0441], ["Si", 0.3704, 0.6224, 0.0444], ["Si", 0.6269, 0.3748, 0.0396], ["Si", 0.8653, 0.1331, 0.0526], ["Si", 0.631, 0.881, 0.0455], ["Si", 0.8751, 0.6259, 0.0386], ["Si", 0.9773, 0.2619, 0.0089], ["Si", 0.2725, 0.9728, 0.998], ["Si", 0.0228, 0.7399, 0.9981], ["Si", 0.2246, 0.525, 0.9979], ["Si", 0.5306, 0.2269, 0.9938], ["Si", 0.7423, 0.0272, 0.0041], ["Si", 0.4849, 0.7696, 0.0078], ["Si", 0.7811, 0.4689, 0.9954], ["O", 0.3399, 0.1526, 0.8413], ["O", 0.7561, 0.3685, 0.868], ["Hf", 0.1798, 0.4718, 0.8878], ["O", 0.5457, 0.4283, 0.7116], ["Hf", 0.0762, 0.8701, 0.5251], ["Hf", 0.0082, 0.0097, 0.9419], ["O", 0.3732, 0.6112, 0.7897], ["O", 0.2048, 0.9996, 0.7478], ["O", 0.6929, 0.9989, 0.7315], ["O", 0.0478, 0.0464, 0.6656], ["Hf", 0.0457, 0.1929, 0.7043], ["Hf", 0.7402, 0.026, 0.8693], ["O", 0.6621, 0.2919, 0.6452], ["Hf", 0.2438, 0.0127, 0.8783], ["Hf", 0.0328, 0.4082, 0.7961], ["O", 0.7385, 0.7477, 0.7858], ["Hf", 0.55, 0.9662, 0.7725], ["O", 0.638, 0.1513, 0.8907], ["O", 0.7347, 0.5076, 0.9469], ["Hf", 0.8531, 0.4974, 0.8933], ["O", 0.4224, 0.0405, 0.9067], ["O", 0.0147, 0.5373, 0.4817], ["Hf", 0.5128, 0.2486, 0.5057], ["O", 0.8637, 0.2296, 0.7123], ["O", 0.3185, 0.8379, 0.8935], ["O", 0.1868, 0.1857, 0.6043], ["O", 0.0327, 0.8018, 0.7469], ["O", 0.9805, 0.9466, 0.4788], ["O", 0.4926, 0.0991, 0.6751], ["Hf", 0.4802, 0.7087, 0.6069], ["Hf", 0.1434, 0.0212, 0.6094], ["O", 0.8343, 0.9735, 0.968], ["O", 0.2676, 0.1855, 0.704], ["Hf", 0.9928, 0.1782, 0.857], ["O", 0.2677, 0.4849, 0.9492], ["O", 0.3581, 0.3289, 0.7644], ["O", 0.5049, 0.8419, 0.5607], ["Ca", 0.4963, 0.6453, 0.7236], ["O", 0.4755, 0.8819, 0.7184], ["O", 0.2035, 0.4329, 0.822], ["O", 0.0521, 0.3503, 0.6742], ["Hf", 0.2603, 0.1641, 0.78], ["O", 0.0637, 0.8219, 0.642], ["Hf", 0.8943, 0.6105, 0.5204], ["O", 0.4877, 0.29, 0.9477], ["O", 0.6713, 0.2601, 0.7569], ["O", 0.9592, 0.0269, 0.7423], ["O", 0.8978, 0.5243, 0.8201], ["O", 0.1299, 0.6379, 0.99], ["O", 0.7905, 0.7269, 0.4876], ["O", 0.5917, 0.3086, 0.5641], ["O", 0.5318, 0.7163, 0.9611], ["O", 0.1042, 0.2626, 0.7624], ["O", 0.8207, 0.4893, 0.5584], ["Hf", 0.4447, 0.2702, 0.7084], ["Hf", 0.3346, 0.0012, 0.7011], ["Hf", 0.7094, 0.3896, 0.807], ["O", 0.4865, 0.6857, 0.8784], ["O", 0.8866, 0.1012, 0.9013], ["O", 0.0334, 0.1576, 0.9782], ["Hf", 0.9777, 0.5261, 0.6815], ["O", 0.2332, 0.9471, 0.5513], ["Ca", 0.4906, 0.5161, 0.9325], ["O", 0.6663, 0.0579, 0.811], ["O", 0.0206, 0.5606, 0.9123], ["O", 0.9737, 0.7399, 0.5526], ["O", 0.8877, 0.2703, 0.8032], ["O", 0.1238, 0.1419, 0.9005], ["Hf", 0.9647, 0.8793, 0.6908], ["O", 0.5033, 0.8271, 0.8116], ["O", 0.8937, 0.0304, 0.8222], ["Hf", 0.8984, 0.6646, 0.7687], ["O", 0.4457, 0.1215, 0.5582], ["O", 0.8876, 0.3637, 0.9837], ["O", 0.6764, 0.2304, 0.4773], ["O", 0.8118, 0.9166, 0.6592], ["Ca", 0.8123, 0.9254, 0.5872], ["O", 0.9979, 0.8012, 0.95], ["Hf", 0.7264, 0.3665, 0.704], ["O", 0.8951, 0.6878, 0.7006], ["Hf", 0.3389, 0.7412, 0.8352], ["O", 0.2018, 0.9842, 0.9522], ["O", 0.185, 0.7655, 0.4859], ["O", 0.7818, 0.4887, 0.7484], ["Hf", 0.4815, 0.8554, 0.9176], ["O", 0.5402, 0.315, 0.8296], ["O", 0.6336, 0.1183, 0.9844], ["Hf", 0.4073, 0.9603, 0.5309], ["O", 0.8647, 0.3743, 0.4527], ["O", 0.4955, 0.4208, 0.4822], ["O", 0.3787, 0.6713, 0.6651], ["O", 0.3935, 0.88, 0.9844], ["O", 0.6462, 0.8739, 0.8842], ["O", 0.5937, 0.7897, 0.6476], ["Hf", 0.5302, 0.19, 0.6131], ["O", 0.3714, 0.4142, 0.8784], ["Hf", 0.8083, 0.1197, 0.7665], ["Hf", 0.2191, 0.7204, 0.6387], ["O", 0.3754, 0.8834, 0.4604], ["O", 0.9994, 0.9861, 0.5706], ["O", 0.0294, 0.5247, 0.7459], ["O", 0.5999, 0.5419, 0.8167], ["O", 0.8071, 0.6715, 0.8784], ["O", 0.3003, 0.7, 0.5851], ["O", 0.411, 0.3076, 0.6458], ["O", 0.1247, 0.0941, 0.821], ["O", 0.3329, 0.2358, 0.4829], ["Hf", 0.0568, 0.9275, 0.7944], ["O", 0.1341, 0.1176, 0.4544], ["O", 0.233, 0.8838, 0.8202], ["O", 0.6461, 0.0422, 0.6132], ["O", 0.577, 0.5609, 0.5982], ["O", 0.0258, 0.3629, 0.8685], ["O", 0.4316, 0.0979, 0.7571], ["Hf", 0.698, 0.433, 0.5999], ["O", 0.2821, 0.9218, 0.6465], ["O", 0.8157, 0.4695, 0.6544], ["O", 0.1881, 0.648, 0.866], ["O", 0.6179, 0.6124, 0.4516], ["O", 0.0651, 0.916, 0.8829], ["O", 0.9798, 0.767, 0.8219], ["Ca", 0.217, 0.3663, 0.6294], ["Hf", 0.6505, 0.7098, 0.8406], ["Hf", 0.4042, 0.4402, 0.8137], ["O", 0.5126, 0.0497, 0.4826], ["Hf", 0.475, 0.219, 0.8841], ["O", 0.1204, 0.5666, 0.6451], ["Hf", 0.0204, 0.7346, 0.8838], ["Hf", 0.6329, 0.9518, 0.6698]]}, "definitions": "The barrier for holes is the channel's valence edge less the insulator's, and that for electrons is the insulator's conduction edge less the channel's. By our own rule, the glass's valence edge passes over one filled level for every 20 anions, which in oxides usually puts it 0.2 to 0.7 eV under the highest, and with nitrogen can put it further. Its conduction edge passes over up to as many empty levels that are spread over fewer than ten atoms.", "run_times": ["r²SCAN and HSE06 on the channel's crystal in our DFT code (8 atoms): 26 s on 16 vCPUs (Intel Xeon).", "melt, quench and vibrations of the glass with PET-MAD, 6 runs (99 atoms): 1,165 to 2,119 s each on 4 vCPUs (AMD EPYC, Intel Xeon).", "r²SCAN relaxation of the glass in our DFT code, 6 runs (99 atoms): 106 to 568 s each on 16 vCPUs (AMD EPYC, Intel Xeon).", "levels of the glass in our DFT code, once with HSE06 and twice with dielectric-dependent PBE0, 6 runs (99 atoms): 459 to 1,024 s each on 16 vCPUs (AMD EPYC, Intel Xeon).", "melt and quench of the insulator on the channel with PET-MAD, 10 runs (217 atoms): 577 to 1,484 s each on 16 vCPUs (AMD EPYC, Intel Xeon).", "r²SCAN relaxation of the stack in our DFT code, 10 runs (217 atoms): 171 to 624 s each on 16 vCPUs (AMD EPYC, Intel Xeon)."]}